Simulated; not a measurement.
{"formula": "C4H4Br2CuN8O6", "space_group": "P2_1/c", "property": "magnetic ground state among collinear orders", "method": {"name": "r²SCAN+rVV10", "program": "dft", "known_error": "On insulators without a U in our tests, it told rightly whether a magnet has a net moment or is an antiferromagnet in 124 of 135, missed measured ordered moments by 0.4 μB on average, and gave an order to 9 of 22 that really have none. Its competing phases and elements may have used any of our builds. Put on one zero, their energies agreed within 0.13 meV per atom in nine of ten, but about one magnetic run in fifty ended in another state."}, "notes": ["The moments are spins alone, and a site's is that within a sphere whose radius is about 0.4 of its atom's shortest bond.", "A label such as O1 counts that element's sites, in the structure's order.", "Without a U, the gap in r²SCAN+rVV10 of a compound with moments on an open d shell can be several times too narrow."], "caution": "Some of these results are doubtful; see the notes after them.", "structure": {"cell": {"a": 9.355, "b": 6.646, "c": 9.238, "beta": 94.25}, "sites": [["Cu", "2a", 0, 0, 0], ["C", "4e", 0.228, 0.2041, 0.4596], ["C", "4e", 0.4032, 0.1839, 0.1096], ["O", "4e", 0.0254, 0.5304, 0.288], ["O", "4e", 0.1169, 0.6947, 0.0597], ["O", "4e", 0.3049, 0.5455, 0.2583], ["N", "4e", 0.1834, 0.1405, 0.0293], ["N", "4e", 0.293, 0.0686, 0.1234], ["N", "4e", 0.3674, 0.1718, 0.5062], ["N", "4e", 0.4413, 0.0073, 0.4641], ["H", "4e", 0.1674, 0.1163, 0.3783], ["H", "4e", 0.5082, 0.1688, 0.1662], ["Br", "4e", 0.1595, 0.6836, 0.2365]], "relaxed_in": "r²SCAN+rVV10", "starting_structure": "a measured one from the Crystallography Open Database"}, "values": {"magnetic_order": "ferromagnetic", "kind_of_order_is_decided_in_this_method": false, "net_moment_μB_per_formula_unit": 1.0, "magnetisation_T": 0.041, "site_moments_μB": {"Cu": 0.68, "O1": 0.07, "N1": 0.05}, "list_of_orders": [{"order": "spins opposed in none of the Cu–Cu pairs at 5.69 Å, none at 6.65 Å and all at 9.35 Å", "energy_meV_per_magnetic_atom": 0.0}, {"order": "parallel spins", "energy_meV_per_magnetic_atom": 0}, {"order": "spins opposed in half of the Cu–Cu pairs at 5.69 Å, none at 6.65 Å and all at 9.35 Å", "energy_meV_per_magnetic_atom": 0.6}, {"order": "spins opposed in half of the Cu–Cu pairs at 5.69 Å, all at 6.65 Å and none at 9.35 Å", "energy_meV_per_magnetic_atom": 0.7}, {"order": "spins opposed in all of the Cu–Cu pairs at 5.69 Å, none at 6.65 Å and all at 9.35 Å", "energy_meV_per_magnetic_atom": 1.3}]}, "ground_state": {"method": "r²SCAN+rVV10", "program": "dft", "energy_above_hull_meV_per_atom": 840}, "notes_on_the_results": {"notes": ["By their coarse meshes of k-points, the list's energies can be several meV off.", "The magnetic order is undecided, since the lowest states are too close to rank with confidence. One of them has opposed spins and no net moment, and the values are for another.", "This is the lowest state found from nine collinear starts. The list's distances and energies, per Cu, are from rougher runs with fewer k-points, on the structure relaxed from parallel spins. With the full k-points, and relaxed only where that promised a gain, the best other state lies within 0.1 meV per Cu of it. The list leaves out further states, from +0.7 up."]}}